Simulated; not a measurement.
{"formula": "Rb2CuMnBr6", "space_group": "I4/mmm", "property": "orbital make-up of the electronic states", "method": {"name": "r²SCAN+U+rVV10 (U = 1.7 eV on Mn), with Löwdin's projections of the states", "program": "our DFT code", "known_error": "In our tests on eleven compounds of Cr to Ni, VASP's U, which acts on other orbitals than our DFT code's, gave the d states 1 to 9 points more of the valence edge, in one made the lowest empty state another band's, and moved the d states' centre up by up to 0.4 eV and the anion's p down by up to 0.6 in the five where those were compared, while another choice of orbitals often changes a share by 10 to 60% of itself."}, "notes": ["Our DFT code projects the states on free atoms' orbitals, made orthogonal by Löwdin's method, and our own script averages over energy, so counts and shares are approximate.", "A shell's centre is the mean energy of the middle 80% of its filled states, over all its element's atoms, and its marks are the means around their 10% and 90% points. Its count includes its share of the bonds, so a formally empty shell has one too.", "Energies are from the Fermi level, and states are counted down to −12 eV, or −17 for Rb 4p and Br 4p. A shell may have gaps between its marks, so its centre is a mean and needn't be a level. Weight in a distant band can pull a mark far out, and the centre too.", "The U lowers the filled states of the shell that it acts on and raises the empty ones, so these figures depend on its size.", "Densities of states are of both spins, and are converged to about 5%, except beside narrow peaks and in dips. Those at the Fermi level are averaged over about 0.1 eV, so beside a steep edge they take in its tail.", "The empty d shell of Rb isn't projected on, though those of Ca, Sr and Ba are. So the other atoms' figures take in part of that weight, and can read up to about a fifth higher than they would beside one of those three.", "The rest of the states lies in shells that aren't named, such as most elements' outer s, or in no orbital, as between the atoms. Most metals' empty p shells aren't projected on, so their neighbours' counts and shares take in part of that weight.", "These states are calculated without spin–orbit coupling, which would split Br 4p and Rb 4p.", "The remaining notes are on the crystal's structure and ground state.", "r²SCAN binds monovalent Cu in halides too weakly against divalent Cu and the metal, by 0.3 to 0.5 eV for each Cu atom in our tests against measurement. So it makes the real CuCl, CuBr and CuI unstable, and halides with less Cu too stable.", "r²SCAN+U+rVV10 can choose the wrong magnetic order, or give one to a crystal that really has none."], "caution": "The crystal's structure or ground state is in some doubt; see the notes after the results.", "structure": {"cell": {"a": 7.288, "c": 10.806}, "sites": [["Rb", "4d", 0, 0.5, 0.25], ["Cu", "2a", 0, 0, 0], ["Mn", "2b", 0, 0, 0.5], ["Br", "4e", 0, 0, 0.2651], ["Br", "8h", 0.2393, 0.2393, 0]], "relaxed_in": "r²SCAN+U+rVV10 (U = 1.7 eV on Mn)", "starting_structure": "a calculated one from the Alexandria database"}, "values": {"filled_shells": {"Rb 4p": {"electrons_per_atom": 6.0, "centre_eV": -10.19, "lower_mark_eV": -10.2, "upper_mark_eV": -10.1}, "Cu 3d": {"electrons_per_atom": 9.5, "centre_eV": -2.43, "lower_mark_eV": -3.9, "upper_mark_eV": -1.2}, "Mn 3d": {"electrons_per_atom": 5.2, "centre_eV": -4.11, "lower_mark_eV": -4.9, "upper_mark_eV": -2.0}, "Br 4p": {"electrons_per_atom": 5.6, "centre_eV": -2.45, "lower_mark_eV": -4.5, "upper_mark_eV": -1.1}}, "states_at_the_fermi_level_per_eV_per_atom": 0.048, "mean_states_per_eV_per_atom_in_ranges_from_the_fermi_level": {"−1.5 to 0 eV": 0.67, "−0.3 to 0 eV": 0.028, "0 to 0.3 eV": 0.18, "0 to 1.5 eV": 0.067}, "shares_at_the_fermi_level_percent": {"Br 4p": 52, "Cu 3d": 38, "Mn 3d": 5, "the rest": 5}, "states_at_the_fermi_level_per_eV_per_atom_of_its_element": {"Cu 3d": 0.18, "Mn 3d": 0.026, "Br 4p": 0.042}}, "ground_state": {"method": "r²SCAN+U+rVV10", "program": "our DFT code", "energy_above_hull_meV_per_atom": 19, "magnetic_order": "ferrimagnetic"}, "notes_on_the_results": {"notes": ["Within 1.5 eV of the Fermi level the density of states, per eV and atom and averaged over about 0.1 eV, is highest (1.89) at −1.45 eV. It stays above half of that from −2.63 to −0.98 eV, which reaches beyond those 1.5 eV. Within 1.5 eV of the Fermi level it is lowest (0.000) at the upper end of that range.", "The remaining notes are on the crystal's structure and ground state.", "The crystal's relaxation moved far from the starting structure.", "The gap depends on the magnetic order: on the k-points of the final runs in r²SCAN+U+rVV10, an order with opposed spins at +14.1 meV per Mn has a gap of about 0.7 eV, where the given order has none.", "The electrons with a U may settle in several states, and this is the lowest that a search found in this cell.", "The crystal comes out as a metal with its U, which suits insulators: a U favours moments, and an order of charges or orbitals that would open a gap can be missed."]}, "run_times": {"this_property": ["Our DFT code, r²SCAN+U+rVV10 single point with density of states (40 atoms, 75 k-points, 243-point k-mesh for the density of states, spin-polarised): 5.6 min on 16 vCPUs (Intel Xeon)."]}}